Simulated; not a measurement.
{"formula": "KScSiSe4", "space_group": "P2_1/m", "property": "electric field gradients and quadrupole couplings", "method": {"name": "r²SCAN+rVV10", "program": "dft", "known_error": "In our tests on 74 crystals, 83 quadrupole couplings of various elements lay typically 10% from the measured ones, and within 25% four times in five, though small ones can be far off."}, "notes": ["The gradients are for atoms at rest. Vzz is the tensor's principal value of largest size. A coupling is the size of eQVzz/h, for the isotope's tabulated quadrupole moment Q (Stone, IAEA, INDC(NDS)-0833, 2021). A site's number counts its element's sites in the structure's order.", "The remaining notes are on the crystal's structure and ground state.", "The gap in r²SCAN+rVV10 is typically 20 to 30% too narrow, by our tests."], "caution": "Some of these results are doubtful; see the notes after them.", "values": {"sites": {"K": {"Vzz_1e21_V_per_m2": 0.82, "asymmetry": 0.7, "isotope": "39K", "quadrupole_coupling_size_MHz": 1.2, "highest_NQR_line_MHz": 0.648}, "Sc": {"Vzz_1e21_V_per_m2": -3.0, "asymmetry": 0.87, "Vzz_axis": "at 35° to its shortest bond (to Se)", "isotope": "45Sc", "quadrupole_coupling_size_MHz": 16.0, "highest_NQR_line_MHz": 3.14}, "Si": {"Vzz_1e21_V_per_m2": 0.91, "asymmetry": 0.81}, "Se1": {"Vzz_1e21_V_per_m2": 21.6, "asymmetry": 0.34}, "Se2": {"Vzz_1e21_V_per_m2": 24.0, "asymmetry": 0.5}, "Se3": {"Vzz_1e21_V_per_m2": 20.4, "asymmetry": 0.14}}}, "structure": {"cell": {"a": 6.406, "b": 6.86, "c": 8.772, "beta": 108.33}, "sites": [["K", "2e", 0.2374, 0.25, 0.054], ["Sc", "2e", 0.2243, 0.25, 0.5513], ["Si", "2e", 0.7717, 0.25, 0.6658], ["Se", "2e", 0.5439, 0.25, 0.4138], ["Se", "2e", 0.5721, 0.25, 0.8339], ["Se", "4f", 0.0129, 0.5039, 0.7051]], "relaxed_in": "r²SCAN+rVV10", "starting_structure": "a calculated one from the Alexandria database"}, "ground_state": {"method": "r²SCAN+rVV10", "program": "dft", "energy_above_hull_meV_per_atom": 31, "magnetic_order": "none"}, "notes_on_the_results": {"notes": ["Where the asymmetry is near 1, Vzz's sign and axis say little."]}, "run_times": {"this_property": ["r²SCAN+rVV10 single point with electric field gradients (14 atoms, 120 k-points): 20 s on 16 vCPUs (Intel Xeon)."]}}